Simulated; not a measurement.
{"formula": "Sc4CoGa3", "space_group": "P4/mmm", "property": "orbital make-up of the electronic states", "method": {"name": "r²SCAN, with Löwdin's projections of the states", "program": "our DFT code", "known_error": "In our tests on 61 crystals, our DFT code and VASP agreed within 0.05 eV on a centre and 1 point on a share nine times in ten, but another choice of orbitals often changes a share by 10 to 60% of itself, and typically moves a centre by 0.1 eV, or by 0.3 for an early metal's d and 0.7 for a metal's p."}, "notes": ["Our DFT code projects the states on free atoms' orbitals, made orthogonal by Löwdin's method, and our own script averages over energy, so counts and shares are approximate.", "A shell's centre is the mean energy of the middle 80% of its filled states, over all its element's atoms, and its marks are the means around their 10% and 90% points. Its count includes its share of the bonds, so a formally empty shell has one too.", "Energies are from the Fermi level, and states are counted down to −12 eV, or −17 for Sc 3d, Ga 4s and Ga 4p. A shell may have gaps between its marks, so its centre is a mean and needn't be a level. Weight in a distant band can pull a mark far out, and the centre too.", "Densities of states are of both spins, and are converged to about 5%, except beside narrow peaks and in dips. Those at the Fermi level are averaged over about 0.1 eV, so beside a steep edge they take in its tail.", "The rest of the states lies in shells that aren't named, such as most elements' outer s, or in no orbital, as between the atoms. Most metals' empty p shells aren't projected on, so their neighbours' counts and shares take in part of that weight.", "The d shell of Sc is wide enough to take in part of the neighbours' states, so its weight in the filled states and at the Fermi level can be too high.", "The remaining notes are on the crystal's structure and ground state.", "r²SCAN puts the magnetic metals Cr, Fe and Co too low in energy beside many of their compounds, so one that has been made can seem unstable, most of all where that element is among its competing phases.", "r²SCAN can give a metal moments that are too large, or that the real one lacks, and can choose the wrong order."], "caution": "The crystal's structure or ground state is in some doubt; see the notes after the results.", "values": {"filled_shells": {"Sc 3d": {"electrons_per_atom": 1.9, "centre_eV": -1.87, "lower_mark_eV": -5.1, "upper_mark_eV": -0.3}, "Co 3d": {"electrons_per_atom": 7.8, "centre_eV": -2.17, "lower_mark_eV": -3.3, "upper_mark_eV": -1.2}, "Ga 4s": {"electrons_per_atom": 1.2, "centre_eV": -6.64, "lower_mark_eV": -8.4, "upper_mark_eV": -3.5}, "Ga 4p": {"electrons_per_atom": 2.4, "centre_eV": -2.55, "lower_mark_eV": -6.1, "upper_mark_eV": -0.8}}, "states_at_the_fermi_level_per_eV_per_atom": 0.32, "mean_states_per_eV_per_atom_in_ranges_from_the_fermi_level": {"−1.5 to 0 eV": 0.65, "−0.3 to 0 eV": 0.43, "0 to 0.3 eV": 0.34, "0 to 1.5 eV": 0.8}, "shares_at_the_fermi_level_percent": {"Sc 3d": 68, "Ga 4p": 17, "Co 3d": 4, "Ga 4s": 3, "the rest": 7}, "states_at_the_fermi_level_per_eV_per_atom_of_its_element": {"Sc 3d": 0.44, "Co 3d": 0.11, "Ga 4s": 0.028, "Ga 4p": 0.15}}, "structure": {"cell": {"a": 3.238, "c": 13.692}, "sites": [["Sc", "2g", 0, 0, 0.1105], ["Sc", "2g", 0, 0, 0.3687], ["Co", "1c", 0.5, 0.5, 0], ["Ga", "1d", 0.5, 0.5, 0.5], ["Ga", "2h", 0.5, 0.5, 0.2385]], "relaxed_in": "r²SCAN", "starting_structure": "a calculated one from the Alexandria database"}, "ground_state": {"method": "r²SCAN", "program": "our DFT code", "energy_above_hull_meV_per_atom": 19, "magnetic_order": "antiferromagnetic", "kind_of_order_is_decided_in_this_method": false}, "notes_on_the_results": {"notes": ["Within 1.5 eV of the Fermi level the density of states, per eV and atom and averaged over about 0.1 eV, is highest (1.36) at +1.15 eV. Within 1.5 eV of the Fermi level it is lowest (0.32) at +0.15 eV.", "The remaining notes are on the crystal's structure and ground state.", "The magnetic order is undecided, since the lowest states are too close to rank with confidence."]}, "run_times": {"this_property": ["Our DFT code, r²SCAN single point with density of states (16 atoms, 363 k-points, 1,200-point k-mesh for the density of states, spin-polarised): 60 s on 16 vCPUs (AMD EPYC)."]}}